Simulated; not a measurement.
{"formula": "SrRhBi2", "space_group": "P4/nmm", "property": "magnetic ground state among collinear orders", "method": {"name": "r²SCAN+rVV10", "program": "dft", "known_error": "On metals with no moment on V to Ni or in an f shell in our tests, it told rightly whether a magnet has a net moment or is an antiferromagnet in 4 of 7, gave moments to 7 of 18 that have no magnetic order, and made weak magnets' moments several times too large. Its competing phases and elements may have used any of our builds. Put on one zero, their energies agreed within 0.13 meV per atom in nine of ten, but about one magnetic run in fifty ended in another state."}, "notes": ["The moments are spins alone, and a site's is that within a sphere whose radius is about 0.4 of its atom's shortest bond.", "The values with spin–orbit coupling rest on a further run, with no atom moved and the spins started along c. All the others leave it out.", "The polarisation is averaged over about 0.1 eV.", "The magnetic orders were compared without spin–orbit coupling, which is strong on Rh, and can change which is lowest."], "caution": "Some of these results are doubtful; see the notes after them.", "values": {"magnetic_order": "ferromagnetic", "kind_of_order_is_decided_in_this_method": false, "net_moment_μB_per_formula_unit": 0.39, "magnetisation_T": 0.042, "site_moments_μB": {"Rh": 0.35}, "spin_polarisation_at_fermi_level_percent": 9, "with_spin_orbit": {"sizes_of_spin_moments_μB": {"Rh": 0.33}, "net_spin_moment_μB_per_formula_unit": 0.38}, "without_it_on_the_same_k_points": {"sizes_of_spin_moments_μB": {"Rh": 0.34}, "net_spin_moment_μB_per_formula_unit": 0.4}, "list_of_orders": [{"order": "spins opposed in none of the Rh–Rh pairs at 3.24 Å and all at 10.52 Å", "energy_meV_per_magnetic_atom": -0.2}, {"order": "parallel spins", "energy_meV_per_magnetic_atom": 0}, {"order": "spins opposed in none of the Rh–Rh pairs at 3.24 Å and half at 10.52 Å", "energy_meV_per_magnetic_atom": 0.1}, {"order": "spins opposed in 1/4 of the Rh–Rh pairs at 3.24 Å and none at 10.52 Å (0.2 μB on Rh)", "energy_meV_per_magnetic_atom": 10.6}]}, "structure": {"origin_choice": 2, "cell": {"a": 4.582, "c": 10.523}, "sites": [["Sr", "2c", 0.25, 0.25, 0.2465], ["Rh", "2a", 0.75, 0.25, 0], ["Bi", "2b", 0.75, 0.25, 0.5], ["Bi", "2c", 0.25, 0.25, 0.8627]], "relaxed_in": "r²SCAN+rVV10", "starting_structure": "a calculated one from the Alexandria database"}, "ground_state": {"method": "r²SCAN+rVV10", "program": "dft", "energy_above_hull_meV_per_atom": 33}, "notes_on_the_results": {"notes": ["By their coarse meshes of k-points, the list's energies can be several meV off.", "The magnetic order is undecided, since the lowest states are too close to rank with confidence. One of them has opposed spins and no net moment, and the values are for another. DFT often gives a metal weak moments that the real one lacks, so this one's may not be real.", "This is the lowest state found from 11 collinear starts. The list's distances and energies, per Rh, are from rougher runs with fewer k-points, on the structure relaxed from parallel spins. With the full k-points, and relaxed only where that promised a gain, the best other state lies 0.4 meV per Rh higher. The list leaves out further states, from +14.5 up."]}}